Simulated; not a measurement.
{"formula": "MgPdPt2O6", "space_group": "Cmmm", "property": "point defect", "of": {"defect": "N on O's site", "site": ["O", "8p", 0.2125, 0.3723, 0]}, "method": {"name": "DD-RSH-CAM supercell at one k-point, with the atoms held where r²SCAN left them after a search in PBEsol, and corrected for its size", "program": "VASP 6.6.1, with our DFT code for the band gap and the permittivities, and pydefect 0.10.1 for the correction", "known_error": "Four deep acceptors' levels were 0.4 to 1.2 eV deeper than measured."}, "notes": ["VASP then ran DD-RSH-CAM on four of the defect's structures and on the perfect cell, with the atoms held. Those are the states that were stable in r²SCAN or might become so, and the hybrid hasn't tested any other charge. The valence-band top is the perfect cell's highest level, moved by r²SCAN's step from its k-point to the true top, and the gap of 2.6 eV is DD-RSH-CAM's by our DFT code. These values leave out spin–orbit coupling, which hardly changes the ground state's gap. DD-RSH-CAM's share of exact exchange falls from 100% at short range to 12% at long range, which is the inverse of the crystal's electronic permittivity, and is half way between at 0.3 Å. Where a band edge is made of d levels whose shell isn't full, DD-RSH-CAM's gap can be far too wide: by 1 to 3 eV in the monoxides from MnO to NiO (Liu et al., 2020, J. Phys.: Condens. Matter 32, 015502). In our tests it is 0.7 eV too wide in TiO₂, whose shell is empty, and in LiCoO₂, whose cobalt has no moment, it is 6.5 eV where HSE06 gives 4.2.", "Only the nearest neighbours are listed, so longer bonds may be left out."], "caution": "The crystal's structure or ground state is in some doubt; see the notes after the results.", "structure": {"cell": {"a": 7.079, "b": 9.92, "c": 3.17}, "sites": [["Mg", "2a", 0, 0, 0], ["Pd", "2b", 0.5, 0, 0], ["Pt", "4f", 0.25, 0.25, 0.5], ["O", "4j", 0, 0.1482, 0.5], ["O", "8p", 0.2125, 0.3723, 0]], "relaxed_in": "r²SCAN", "starting_structure": "a calculated one from the Open Quantum Materials Database"}, "values": {"host_band_gap_eV": 2.64, "stable_charges": [0, -1], "transition_levels": [{"charges": "0/-1", "above_valence_band_eV": 1.54, "below_conduction_band_eV": 1.1}]}, "ground_state": {"method": "r²SCAN", "program": "our DFT code", "energy_above_hull_meV_per_atom": 0, "magnetic_order": "none"}, "notes_on_the_results": {"notes": ["Charges from +1 to −1 were calculated, in a supercell of 80 atoms whose images lie 9.5 Å apart. There, at one mean-value k-point, away from Γ, VASP relaxed ten defect structures with PBEsol, and then, with r²SCAN, the best at each charge that the defect held. A relaxation stops, often at its first step in the second functional, once it is predicted to gain under 4 meV more in the first or 8 meV in the second, and that gain is counted. One that runs out of steps may have up to 50 meV left. The size correction (after Kumagai and Oba) uses a static permittivity of 11.5 to 13.6 by axis. Of two sites it is on the one that is lowest at a charge of −1, by 1.15 eV in PBEsol. Its other charges were started only there, and on another site its levels may differ.", "As the Fermi level rises through the gap, the defect's charge goes from 0 to −1. (0/−1) lies 1.54 eV above the valence-band top and 1.10 eV below the conduction-band bottom. No positive state was found to be stable in the gap (though the crossing (+1/0) lies only 0.33 eV inside the valence band).", "Counting from the valence-band top, the study from r²SCAN's energies, in HSE06's gap of 2.2 eV, has (+1/0) at 0.16 eV; (0/−1) at 1.18 eV. That puts (+1/0) 2.01 eV and (0/−1) 0.98 eV below HSE06's conduction-band bottom.", "At a charge of −1, it has 1 Pd at 1.92 Å, 2 Pt at 2.00 Å and 1 Mg at 2.28 Å, where O had 1 Pd at 1.97 Å, 2 Pt at 2.01 Å and 1 Mg at 2.40 Å. At a charge of 0, with one unpaired electron and 72% of the atoms' spin on one N, it has 1 Pd at 1.88 Å and 2 Pt at 1.95 Å, where O had 1 Pd at 1.97 Å, 2 Pt at 2.01 Å and 1 Mg at 2.40 Å (of which 1 Mg is now 2.77 Å away).", "The remaining notes are on the crystal's structure and ground state.", "In our tests on compounds of Rh, Ir, Pd, Pt or Au with oxygen or a halogen, so narrow a gap in r²SCAN was typically 45 to 65% narrower than HSE06's, which may itself be too wide."]}, "run_times": {"this_property": ["Our DFT code, r²SCAN DFPT permittivity and Born charges with their ground state (10 atoms, 240 k-points, further k-points of its own for the field's response): 24 s on 16 vCPUs (AMD EPYC).", "Our DFT code, RPA@r²SCAN dielectric matrix at one q-point with its ground state (10 atoms, 9 k-points, 999 empty bands, 150 eV screening cutoff): 7 s on 16 vCPUs (AMD EPYC).", "Our DFT code, DD-RSH-CAM single point (10 atoms, 150 k-points): 55 s on 16 vCPUs (AMD EPYC).", "Our DFT code, DD-RSH-CAM's screened stand-in single point with band energies (10 atoms, 150 k-points, bands at 5 k-points): 51 s on 16 vCPUs (AMD EPYC).", "Our DFT code, r²SCAN single point (10 atoms, 105 k-points): 7 s on 4 vCPUs (AMD EPYC).", "Our DFT code, HSE06 single point with band energies (10 atoms, 150 k-points, bands at 5 k-points): 94 s on 16 vCPUs (AMD EPYC).", "Our DFT code, r²SCAN single point with band energies (10 atoms, 150 k-points, bands at 4 k-points): 8 s on 4 vCPUs (AMD EPYC).", "Our DFT code, r²SCAN DFPT Γ-point phonons, permittivity and Born charges with their ground state (10 atoms, 240 k-points, further k-points of its own for the field's response): 43 s on 16 vCPUs (AMD EPYC).", "pydefect, finite-size charge corrections, 16 runs: 2 to 3 s each on 4 vCPUs, summing to 34 s.", "Its runs, timed or not, include those on the perfect crystal, and the semilocal search for the defect's structures."]}}